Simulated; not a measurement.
{"material": "amorphous Ge₃₂Sb₂₆Te₂₈Se₁₄", "nominal_atomic_percent": {"Ge": 32.0, "Sb": 26.0, "Se": 14.0, "Te": 28.0}, "how_its_cells_were_made": "A learned potential (a NEP) cooled 6 melts of about 100 atoms (starting temperature 1200 K) at 0.7 K/ps, under 0.3 GPa, and another, PET-MAD, annealed them. VASP, in r²SCAN+rVV10 without spin, then relaxed each glass's atoms and volume at 0 K. The melts were cooled under a load, which was chosen to bring six trial glasses near their measured densities. So fast a quench leaves more disorder than a real glass has, and the composition may really crystallise or unmix.", "cell": "Number 1 of 6. One cell's values scatter about the glass's.", "atoms_in_the_cell": {"Ge": 32, "Sb": 26, "Se": 14, "Te": 28}, "structure": {"method": "A learned potential's quench, last relaxed in r²SCAN+rVV10 by our DFT code.", "cubic_cell_side_angstrom": 14.476, "positions_angstrom": {"Ge": [[0.73, 7.62, 11.52], [5.24, 12.2, 7.22], [4.79, 9.33, 4.77], [13.84, 6.63, 13.36], [12.64, 3.01, 8.06], [0.72, 6.18, 9.48], [6.64, 6.55, 8.79], [12.62, 8.33, 0.25], [3.84, 13.77, 10.73], [0.21, 0.78, 2.48], [12.95, 5.09, 9.45], [0.7, 11.67, 1.04], [13.76, 14.31, 9.92], [10.57, 11.24, 14.04], [13.52, 8.43, 2.63], [6.01, 7.93, 6.69], [7.47, 2.43, 11.75], [5.37, 4.6, 5.29], [1.46, 0.63, 13.55], [14.38, 3.92, 4.37], [3.77, 7.01, 13.95], [0.75, 5.93, 0.78], [12.55, 2.83, 5.55], [6.39, 10.1, 13.2], [1.16, 0.3, 6.09], [10.94, 11.24, 3.18], [9.9, 12.96, 12.25], [13.76, 4.26, 1.96], [8.2, 11.52, 5.25], [3.55, 0.47, 2.09], [5.4, 8.84, 2.36], [7.31, 0.75, 6.45]], "Sb": [[3.41, 8.04, 11.52], [1.41, 7.22, 3.31], [12.48, 2.29, 0.65], [5.99, 2.81, 8.28], [9.55, 8.99, 3.03], [1.64, 10.7, 9.17], [10.58, 1.53, 8.96], [6.48, 14.47, 14.32], [12.0, 5.2, 12.05], [11.9, 13.43, 8.2], [1.03, 8.15, 7.67], [7.79, 10.44, 9.35], [14.08, 2.75, 12.79], [5.24, 1.82, 3.76], [9.9, 3.59, 0.12], [9.94, 8.64, 0.2], [10.09, 3.48, 4.71], [2.68, 4.51, 8.56], [9.47, 1.73, 2.45], [11.1, 7.86, 11.17], [11.71, 7.56, 4.39], [13.58, 9.48, 10.42], [8.36, 4.55, 8.13], [6.7, 6.48, 2.29], [12.87, 9.29, 7.46], [5.31, 2.49, 13.33]], "Se": [[2.06, 2.14, 1.2], [9.71, 1.18, 6.33], [10.58, 12.25, 5.28], [14.07, 13.78, 0.5], [4.51, 5.32, 3.05], [10.4, 12.74, 1.42], [7.63, 12.89, 7.42], [5.05, 11.73, 4.9], [7.29, 6.14, 5.41], [9.09, 1.39, 13.25], [14.36, 6.08, 5.39], [6.99, 0.99, 9.89], [3.24, 8.61, 1.22], [2.69, 4.92, 14.21]], "Te": [[0.44, 1.81, 8.65], [2.08, 2.72, 5.1], [7.09, 3.13, 1.97], [3.84, 13.26, 0.1], [1.99, 13.42, 3.59], [0.06, 11.83, 7.18], [12.22, 0.96, 11.69], [8.57, 9.22, 6.89], [6.67, 10.86, 1.33], [10.7, 11.48, 10.12], [13.01, 0.31, 5.26], [8.8, 4.51, 10.94], [11.39, 5.42, 2.51], [3.74, 14.15, 7.98], [7.21, 14.31, 3.94], [13.6, 10.97, 3.29], [7.59, 8.01, 10.78], [6.3, 6.46, 13.96], [3.76, 10.65, 12.45], [11.23, 6.89, 8.49], [13.23, 10.66, 13.65], [3.34, 1.91, 11.41], [2.21, 9.55, 4.88], [4.97, 4.99, 10.23], [1.16, 13.08, 11.29], [7.14, 12.61, 12.18], [4.9, 10.04, 8.58], [3.5, 6.24, 6.47]]}}, "density": {"method": "The volume that VASP's r²SCAN+rVV10 gave after the learned potential's quench.", "known_error": "It was about 4% under the measured density in 32 chalcogenide glasses and films.", "g_per_cm3": 5.57}, "thermal_conductivity": {"method": "Calculated by the harmonic theory of Allen and Feldman, in r²SCAN+rVV10 without spin, by our plane-wave PAW DFT code. That relaxed the cell's atoms again at its volume, to 0.003 eV/Å, and found its force constants by perturbation theory, at 300 eV and Γ. They were interpolated to 4×4×4 wavevectors. The long-ranged forces of the Born charges are left out in this cell, where the filled and empty levels at that k-point, which may be a defect's, lie within 0.5 eV, and the levels there are smeared by 0.05 eV. A mode's diffusivity sums its couplings to the others by the heat flux, and we gave that sum's delta function a Gaussian's standard deviation of 0.33 meV, which is four spacings of the lower half of the modes. The modes have Bose–Einstein statistics, and the structure is frozen at every temperature. Anharmonicity, the long free paths of sound waves, any electrons' heat and a film's interfaces are left out.", "known_error": "It usually reads low, and it failed its check on changes. For about 35 chalcogenide glasses and films at room temperature, it gave a median of about 0.75 of the measured value, and 0.6 to 1.15 for eight in ten. Most bulk selenides read about 0.7, as did Ge₂Sb₂Te₅, the best-measured film, while one laboratory's films and two Te-rich glasses mostly read high. It followed the changes among bulk Ge–Ga–Se glasses, but among like tellurides it did worse than assuming none. Other temperatures are unchecked, and many such glasses soften or crystallise below 600 K.", "at_300_k_w_per_m_k": 0.164, "along_x_y_and_z_at_300_k_w_per_m_k": [0.15, 0.162, 0.18], "by_temperature_w_per_m_k": {"100 K": 0.151, "150 K": 0.159, "200 K": 0.162, "250 K": 0.163, "300 K": 0.164, "400 K": 0.165, "500 K": 0.165, "600 K": 0.165}}, "run_times": ["r²SCAN+rVV10 relaxation, perturbation theory and Allen–Feldman sums in our DFT code (100 atoms): 1,084 s on 16 vCPUs (AMD EPYC)."]}